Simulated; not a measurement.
{"formula": "Ca3SbO6", "space_group": "R-3", "property": "relaxed structure and formation energy", "method": {"name": "r²SCAN", "program": "dft", "known_error": "On oxides and halides in our tests, it missed measured formation enthalpies by 0.07 eV per atom and volumes by 1% on average. Its competing phases and elements may have used any of our builds. Put on one zero, their energies agreed within 0.13 meV per atom in nine of ten, but about one magnetic run in fifty ended in another state."}, "notes": ["A learned potential took the relaxation's first steps, and DFT finished it. No distortion of lower symmetry was looked for, except any that an order of spins or orbitals brings, so the crystal may be unstable against one.", "The values with spin–orbit coupling rest on a further run, with no atom moved and the spins started along c. All the others leave it out.", "The hull is built from a list of measured and predicted phases of these elements, in the same method. Most of those were relaxed by a learned potential and then loosely by DFT, which in a few left the potential's cell as it was.", "The states at the Fermi level are averaged over about 0.1 eV.", "A label such as Sb1 counts that element's sites, in the structure's order.", "The formation energy is relative to fcc Ca, rhombohedral Sb and O₂ molecules.", "Our list of phases has no other structure of this formula, so none was compared.", "r²SCAN can give a metal moments that are too large, or that the real one lacks, and can choose the wrong order."], "caution": "Some of these results are doubtful; see the notes after them.", "values": {"formation_energy_eV_per_atom": -2.532, "energy_above_hull_meV_per_atom": 56, "cohesive_energy_eV_per_atom": 5.12, "band_gap_eV": 0.0, "states_at_fermi_level_per_eV_per_atom": 0.69, "unenhanced_sommerfeld_coefficient_mJ_per_K2_per_mol_of_atoms": 1.62, "density_g_per_cm3": 3.9, "volume_Å3_per_atom": 14.4, "magnetic_order": "ferromagnetic", "kind_of_order_is_decided_in_this_method": true, "net_moment_μB_per_formula_unit": 1.0, "formation_energy_with_spin_orbit_eV_per_atom": -2.528, "band_gap_with_spin_orbit_eV": 0.0, "states_at_fermi_level_with_spin_orbit_per_eV_per_atom": 0.69, "dimensions_of_bonding": 3, "is_polar": false, "nearest_neighbours_Å": {"Sb–O": 1.99, "Ca–O": 2.29}, "neighbours": {"Ca": "6 O at 2.29 to 2.46 Å", "Sb1": "6 O at 1.99 Å [SbO₆ octahedron]", "Sb2": "6 O at 1.99 Å [SbO₆ octahedron, angles 86 to 94°]", "O1": "1 Sb at 1.99 Å and 3 Ca (1 at 2.30, 1 at 2.37 and 1 at 2.38 Å)", "O2": "1 Sb at 1.99 Å and 3 Ca (1 at 2.29, 1 at 2.38 and 1 at 2.46 Å)"}, "shortest_distances_of_other_pairs_Å": {"Ca–Sb": 3.31, "Ca–Ca": 3.48}, "lowest_mixture_of_other_formulas": [{"formula": "Ca2Sb2O7", "space_group": "Imma", "share_of_atoms": 0.55, "formation_energy_eV_per_atom": -2.36, "structure_is_from": "the Materials Project"}, {"formula": "CaO", "space_group": "Fm-3m", "share_of_atoms": 0.3, "formation_energy_eV_per_atom": -3.219, "structure_is_from": "the Materials Project"}, {"formula": "CaO2", "space_group": "C2/c", "share_of_atoms": 0.15, "formation_energy_eV_per_atom": -2.161, "structure_is_from": "OQMD"}], "energy_above_that_mixture_meV_per_atom": 56}, "structure": {"cell": {"a": 9.488, "c": 11.078}, "sites": [["Ca", "18f", 0.0381, 0.2682, 0.2073], ["Sb", "3a", 0, 0, 0], ["Sb", "3b", 0, 0, 0.5], ["O", "18f", 0.026, 0.1783, 0.8918], ["O", "18f", 0.0288, 0.1906, 0.4045]], "relaxed_in": "r²SCAN", "before_relaxation": {"source": "a calculated one from the Alexandria database", "space_group": "R-3", "cell": {"a": 9.582, "c": 11.218}, "sites": [["Ca", "18f", 0.0379, 0.2675, 0.2079], ["Sb", "3a", 0, 0, 0], ["Sb", "3b", 0, 0, 0.5], ["O", "18f", 0.0262, 0.1785, 0.8913], ["O", "18f", 0.0298, 0.1917, 0.4048]]}}, "notes_on_the_results": {"notes": ["Through its 6 O, Ca shares edges with 4 Ca and 2 Sb, and corners with 4 Ca (Ca–O–Ca 114 to 121°) and 2 Sb. Through its 6 O, each Sb shares edges with 6 Ca, and corners with 6 Ca.", "The relaxed crystal is itself among the listed phases, one from Alexandria.", "The crystal's carriers and moments are those of holes in its anions' p bands. A functional without exact exchange spreads such holes too far, and so can a hybrid on the same symmetric structure. A real crystal would probably trap them, on single anions or in bonds between two, and not be a magnetic metal."]}, "run_times": {"relaxation_and_ground_state": ["The learned potential PET-MAD, first guess at the structure, which DFT may not use (20 atoms): 13 s on 4 vCPUs (AMD EPYC).", "r²SCAN single point, 11 runs: from 6 s (20 atoms, 81 k-points, light settings) to 3.4 min (20 atoms, 81 k-points, spin-polarised, light settings) on 4 vCPUs, summing to 9.2 min.", "r²SCAN single point, 4 runs: from 5 s (20 atoms, 81 k-points, spin-polarised, light settings) to 2.4 min (40 atoms, 216 k-points, spin-polarised) on 16 vCPUs, summing to 3.0 min.", "r²SCAN single point (20 atoms, 324 k-points, spin-polarised): 3 s on one H100 GPU.", "r²SCAN relaxation, 2 runs (spin-polarised, 5 steps): 21 s (20 atoms, 128 k-points) and 76 s (40 atoms, 64 k-points) on 16 vCPUs.", "r²SCAN single point with band energies (20 atoms, 432 k-points, bands at 136 k-points, spin-polarised): 4 s on one H100 GPU.", "r²SCAN single point with band energies (20 atoms, 432 k-points, bands at 25 k-points, spin-polarised): 83 s on 4 vCPUs (Intel Xeon 6975P-C).", "r²SCAN single point with density of states (20 atoms, 81 k-points, 648-point k-mesh for the density of states, spin-polarised): 18 s on 16 vCPUs (AMD EPYC).", "r²SCAN+SOC single point with density of states (20 atoms, 81 k-points, 648-point k-mesh for the density of states): 19 s on one H100 GPU.", "Together these used 2.0 vCPU-hours and 26 s of an H100."]}}